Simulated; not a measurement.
{"formula": "La3AlS6", "space_group": "Cmc2_1", "property": "Seebeck coefficient against doping and temperature", "of": {"carriers": "electrons"}, "method": {"name": "Boltzmann equation at a constant relaxation time, on HSE06's bands with spin–orbit coupling, as our own script fitted them to its levels and r²SCAN's", "program": "The DFT code and BoltzTraP2 26.3.1", "known_error": "In our only tests with gaps over 1 eV in r²SCAN, on three oxides and TiCoSb, whose gaps reach 2.2 eV, it fell short of all 14 measured coefficients, typically by a third."}, "notes": ["BoltzTraP2 interpolated the bands from 162 k-points that symmetry leaves distinct, and misses further points near the edges by about 1 meV.", "Each mass is that of one parabolic band with as many electrons and the same conductivity or Seebeck coefficient.", "The values without an axis are for grains of all orientations side by side.", "While one sign of carrier conducts, the coefficient depends on how the relaxation time changes with energy, and not on its length. The second set of values has scattering in proportion to the density of states, which in doped crystals missed measurements by more, nearly always falling short, and sometimes had the wrong sign.", "The highest power factor is sought among the dopings of 10¹⁷ to 10²¹ per cm³ that give the coefficient the carriers' own sign, and leave the Fermi level within 0.5 eV of the gap.", "Doping only moves the Fermi level in the static crystal's bands, which is crude at 10²¹ per cm³. Phonon drag and polarons are left out, and whether the crystal can be so doped or so heated isn't calculated.", "The remaining notes are on the crystal's structure and ground state.", "The gap in r²SCAN+rVV10 is typically 20 to 30% too narrow, by our tests."], "structure": {"cell": {"a": 11.137, "b": 13.865, "c": 6.699}, "sites": [["La", "4a", 0, 0.1043, 0], ["La", "8b", 0.1857, 0.3983, 0.07], ["Al", "4a", 0, 0.3037, 0.6166], ["S", "4a", 0, 0.2841, 0.2827], ["S", "4a", 0, 0.4567, 0.744], ["S", "8b", 0.1596, 0.2391, 0.7747], ["S", "8b", 0.1606, 0.0219, 0.2862]], "relaxed_in": "r²SCAN+rVV10", "starting_structure": "a calculated one from the Open Quantum Materials Database"}, "values": {"net_doping_per_cm3": [1e+18, 1e+19, 1e+20, 1e+21], "seebeck_coefficient_microvolt_per_K": {"300 K": [-522, -326, -143, -39], "600 K": [-610, -412, -221, -67], "900 K": [-661, -462, -267, -91]}, "seebeck_coefficient_with_scattering_by_density_of_states_microvolt_per_K": {"300 K": [-477, -281, -104, 13], "600 K": [-555, -358, -165, -6], "900 K": [-602, -404, -209, -36]}, "seebeck_coefficient_by_axis_microvolt_per_K": {"a": {"300 K": [-521, -324, -141, -37], "600 K": [-608, -410, -218, -58], "900 K": [-653, -455, -260, -75]}, "b": {"300 K": [-513, -316, -132, -9], "600 K": [-590, -392, -199, -49], "900 K": [-641, -443, -248, -87]}, "c": {"300 K": [-554, -356, -169, -62], "600 K": [-651, -453, -260, -107], "900 K": [-710, -512, -316, -141]}}, "conductivity_over_relaxation_time_1e18_per_ohm_m_s": {"300 K": [0.031, 0.31, 3.0, 21], "600 K": [0.027, 0.27, 2.6, 18], "900 K": [0.022, 0.22, 2.2, 15]}, "conductivity_over_relaxation_time_by_axis_1e18_per_ohm_m_s": {"a": {"300 K": [0.066, 0.66, 6.3, 44], "600 K": [0.057, 0.57, 5.5, 37], "900 K": [0.046, 0.46, 4.4, 30]}, "b": {"300 K": [0.018, 0.18, 1.7, 7.2], "600 K": [0.014, 0.14, 1.3, 6.6], "900 K": [0.011, 0.1, 0.99, 5.9]}, "c": {"300 K": [0.0092, 0.093, 1.0, 12], "600 K": [0.011, 0.11, 1.1, 11], "900 K": [0.011, 0.11, 1.1, 10]}}, "fermi_level_above_the_conduction_band_bottom_eV": {"300 K": [-0.1, -0.03, 0.05, 0.24], "600 K": [-0.25, -0.12, 0.01, 0.21], "900 K": [-0.42, -0.24, -0.06, 0.19]}, "conductivity_mass_in_electron_masses": {"300 K": [0.91, 0.91, 0.94, 1.3], "600 K": [1.0, 1.0, 1.1, 1.6], "900 K": [1.3, 1.3, 1.3, 1.8]}, "seebeck_mass_in_electron_masses": {"300 K": [1.3, 1.2, 1.2, 1.3], "600 K": [1.2, 1.2, 1.2, 1.1], "900 K": [1.2, 1.2, 1.2, 1.1]}, "highest_power_factor_over_relaxation_time_1e10_W_per_m_K2_s": {"300 K": 6.1, "600 K": 14, "900 K": 19}, "doping_at_that_power_factor_per_cm3": {"300 K": 1e+20, "600 K": 2e+20, "900 K": 3e+20}, "seebeck_coefficient_at_that_power_factor_microvolt_per_K": {"300 K": -146, "600 K": -157, "900 K": -175}, "gap_of_these_bands_eV": 3.06}, "ground_state": {"method": "r²SCAN+rVV10", "program": "dft", "energy_above_hull_meV_per_atom": 18, "magnetic_order": "none"}, "notes_on_the_results": {"notes": ["The bands are r²SCAN's, corrected by a fit to HSE06's own levels at 35 k-points. Near the edges the fit misses a point that is left out of it by about 2 meV, on average.", "The bands have a gap of 3.06 eV, against a gap of 2.54 eV in r²SCAN with spin–orbit coupling. HSE06 places f bands only roughly, so these results would be unreliable if the narrow f bands of La lay near a band edge, which this calculation doesn't tell.", "Within 0.3 eV of their bottom, the conduction bands have minima at the zone-boundary point k = (0, 1, 0) (one valley) and at the zone-boundary point k = (0, 0, 0.5) (one valley, 0.27 eV higher). Here k is in the reciprocal axes of the conventional cell. Valleys with a barrier of under 15 meV between them count as one."]}, "run_times": {"this_property": ["r²SCAN single point (20 atoms, 16 k-points): 13 s on 4 vCPUs (AMD EPYC).", "r²SCAN single point (20 atoms, 90 k-points): 18 s on 16 vCPUs (AMD EPYC).", "r²SCAN single point with band energies, 2 runs (20 atoms, 16 k-points): 15 s (bands at 26 k-points) and 20 s (bands at 47 k-points) on 16 vCPUs (AMD EPYC).", "r²SCAN+SOC single point with band energies, 6 runs (20 atoms, 16 k-points): from 32 s (bands at 20 k-points) to 2.0 min (bands at 53 k-points) on 16 vCPUs, summing to 7.1 min.", "Gaussian-process model of a hybrid's correction to the bands, 3 runs: 1 to 3 s each on 4 vCPUs (AMD EPYC), summing to 6 s.", "HSE06+SOC single point with band energies, 2 runs (20 atoms, 8 k-points, light settings): 5.7 min (bands at 18 k-points) and 5.9 min (bands at 12 k-points) on 32 vCPUs (Intel Xeon).", "BoltzTraP2, band interpolation and Boltzmann transport (20 atoms, 38 bands, 162 irreducible k-points): 6 s on 4 vCPUs (AMD EPYC).", "BoltzTraP2, band interpolation and search for valleys (20 atoms, 38 bands, 162 irreducible k-points): 3 s on 4 vCPUs (AMD EPYC).", "Together these used 8.3 vCPU-hours."]}}